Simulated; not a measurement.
{"formula": "C2H6MgO6", "space_group": "P2_1/c", "property": "phonon spectrum", "method": {"name": "harmonic phonons by finite displacements in r²SCAN+rVV10", "program": "The DFT code for the forces and phonopy 4.13 for the interpolation, with our own scripts for the force constants and sums", "known_error": "In our tests of r²SCAN on insulators without moments, the highest optical frequency at Γ, without any longitudinal shift, was typically 1.3% from the measured one (91 crystals) and the entropy at 298 K 1.2% (62), with nine in ten within about 6 and 4%, but one soft polar mode was 30% too low."}, "notes": ["The force constants are from frozen waves at 8 distinct wavevectors, on a superlattice that is at least 13 Å across.", "The LO–TO splitting is from Born charges and ε∞ found by perturbation theory with r²SCAN.", "The optical frequencies at Γ are without the shift of the longitudinal modes.", "The sums over the modes are given whether or not the crystal survives to each temperature, and leave out anharmonicity and thermal expansion.", "An instability between the calculated wavevectors could be missed, as could a weak one to a uniform strain.", "The Debye temperature is that of a Debye spectrum with the same mean frequency, and can lie far from the usual one, which rests on the sound waves.", "The dispersion's lines are in the reciprocal axes of the conventional cell, and run from Γ up to the wave that doubles the primitive cell. A point with * is interpolated, which is least sure for the lowest branches, and can make a real mode imaginary. At ζ = 0 the longitudinal modes have their shift for that direction. Only the lowest and the highest modes are listed, and … stands for the rest.", "Wavevectors q are in the reciprocal axes of the conventional cell.", "The remaining notes are on the crystal's structure and ground state.", "The gap in r²SCAN+rVV10 is typically 20 to 30% too narrow, by our tests."], "values": {"has_imaginary_modes": false, "highest_frequency_cm-1": 3499, "optical_frequencies_at_gamma_cm-1": [64, 69, 84, 84, 86, 87, 92, 94, 106, 110, 112, 119, 124, 127, 131, 133, 133, 134, 147, 147, 149, 161, 163, 172, 178, 180, 185, 186, 188, 188, 188, 198, 202, 206, 208, 211, 212, 214, 220, 221, 231, 234, 245, 249, 249, 253, 253, 258, 262, 266, 267, 268, 268, 271, 274, 280, 281, 282, 286, 291, 296, 301, 307, 315, 319, 323, 324, 345, 349, 358, 358, 372, 382, 386, 387, 420, 434, 449, 451, 468, 476, 632, 639, 639, 645, 653, 662, 667, 671, 692, 701, 725, 727, 750, 752, 756, 759, 770, 787, 791, 801, 802, 806, 806, 807, 855, 865, 868, 874, 915, 919, 923, 929, 1074, 1074, 1075, 1075, 1079, 1080, 1080, 1080, 1380, 1380, 1380, 1381, 1393, 1395, 1396, 1400, 1411, 1414, 1414, 1415, 1423, 1423, 1424, 1424, 1592, 1601, 1603, 1604, 1611, 1624, 1626, 1648, 1659, 1660, 1663, 1669, 1689, 1690, 1695, 1711, 3012, 3013, 3013, 3013, 3021, 3021, 3022, 3023, 3338, 3343, 3344, 3349, 3359, 3364, 3368, 3382, 3395, 3401, 3403, 3405, 3457, 3457, 3465, 3478], "highest_longitudinal_frequency_at_gamma_cm-1": 3498, "frequencies_at_zone_boundary_cm-1": {"q = (0, 0, 1/2)": [48, 48, 56, 56, 66, 66, 80, 80, 89, 89, 101, 101, 111, 111, 119, 119, 131, 131, 139, 139, 148, 148, 160, 160, 166, 166, 167, 167, 173, 173, 183, 183, 186, 186, 202, 202, 207, 207, 212, 212, 216, 216, 227, 227, 242, 242, 250, 250, 256, 256, 261, 261, 265, 265, 271, 271, 276, 276, 284, 284, 285, 285, 287, 287, 298, 298, 314, 314, 326, 326, 347, 347, 358, 358, 377, 377, 398, 398, 436, 436, 450, 450, 473, 473, 636, 636, 641, 641, 658, 658, 670, 670, 695, 695, 727, 727, 752, 752, 758, 758, 782, 782, 802, 802, 805, 805, 809, 809, 862, 862, 872, 872, 917, 917, 928, 928, 1074, 1074, 1075, 1075, 1079, 1079, 1080, 1080, 1380, 1380, 1381, 1381, 1394, 1394, 1399, 1399, 1413, 1413, 1416, 1416, 1423, 1423, 1424, 1424, 1597, 1597, 1605, 1605, 1620, 1620, 1649, 1649, 1660, 1660, 1673, 1673, 1690, 1690, 1708, 1708, 3012, 3012, 3013, 3013, 3021, 3021, 3022, 3022, 3341, 3341, 3347, 3347, 3362, 3362, 3380, 3380, 3396, 3396, 3414, 3414, 3459, 3459, 3472, 3472], "q = (1/2, 0, 0)": [52, 54, 56, 60, 71, 78, 79, 84, 88, 99, 99, 100, 101, 104, 118, 122, 124, 131, 133, 134, 140, 148, 149, 152, 153, 164, 167, 173, 178, 180, 180, 186, 198, 198, 199, 201, 206, 209, 209, 213, 213, 219, 225, 231, 235, 238, 246, 247, 248, 253, 258, 260, 260, 266, 271, 271, 271, 273, 276, 280, 285, 289, 297, 305, 306, 312, 324, 324, 326, 331, 335, 357, 362, 368, 372, 373, 389, 396, 424, 439, 447, 452, 471, 475, 636, 638, 640, 642, 651, 666, 672, 673, 696, 702, 723, 725, 751, 754, 755, 767, 771, 784, 792, 801, 804, 806, 808, 811, 856, 868, 869, 871, 919, 922, 923, 926, 1074, 1074, 1075, 1075, 1079, 1079, 1080, 1080, 1380, 1380, 1380, 1383, 1393, 1395, 1396, 1409, 1411, 1414, 1414, 1415, 1421, 1424, 1425, 1427, 1594, 1596, 1606, 1612, 1623, 1624, 1637, 1654, 1657, 1660, 1661, 1678, 1689, 1696, 1698, 1706, 3012, 3013, 3013, 3013, 3021, 3021, 3022, 3025, 3337, 3342, 3343, 3348, 3360, 3365, 3378, 3386, 3396, 3397, 3402, 3405, 3460, 3466, 3490, 3490], "q = (0, 1/2, 0)": [57, 57, 65, 65, 73, 73, 87, 87, 96, 96, 102, 102, 114, 114, 121, 121, 137, 137, 142, 142, 150, 150, 156, 156, 158, 158, 167, 167, 171, 171, 180, 180, 181, 181, 194, 194, 204, 204, 208, 208, 219, 219, 223, 223, 242, 242, 248, 248, 250, 250, 258, 258, 267, 267, 268, 268, 276, 276, 279, 279, 288, 288, 296, 296, 300, 300, 323, 323, 329, 329, 341, 341, 359, 359, 377, 377, 400, 400, 432, 432, 447, 447, 472, 472, 641, 641, 650, 650, 662, 662, 667, 667, 704, 704, 730, 730, 758, 758, 759, 759, 785, 785, 799, 799, 805, 805, 806, 806, 861, 861, 869, 869, 918, 918, 929, 929, 1074, 1074, 1074, 1074, 1079, 1079, 1080, 1080, 1380, 1380, 1382, 1382, 1395, 1395, 1398, 1398, 1413, 1413, 1415, 1415, 1424, 1424, 1426, 1426, 1599, 1599, 1602, 1602, 1619, 1619, 1647, 1647, 1660, 1660, 1661, 1661, 1690, 1690, 1694, 1694, 3012, 3012, 3013, 3013, 3021, 3021, 3022, 3022, 3340, 3340, 3356, 3356, 3364, 3364, 3372, 3372, 3398, 3398, 3416, 3416, 3460, 3460, 3468, 3468], "q = (1/2, 0, 1/2)": [59, 59, 64, 64, 77, 77, 81, 81, 84, 84, 91, 91, 112, 112, 124, 124, 129, 129, 137, 137, 145, 145, 151, 151, 159, 159, 172, 172, 178, 178, 186, 186, 193, 193, 203, 203, 207, 207, 212, 212, 218, 218, 226, 226, 234, 234, 244, 244, 257, 257, 261, 261, 264, 264, 268, 268, 271, 271, 279, 279, 287, 287, 295, 295, 302, 302, 322, 322, 325, 325, 348, 348, 366, 366, 375, 375, 396, 396, 432, 432, 450, 450, 475, 475, 635, 635, 642, 642, 656, 656, 675, 675, 699, 699, 725, 725, 751, 751, 758, 758, 782, 782, 798, 798, 804, 804, 809, 809, 862, 862, 870, 870, 921, 921, 924, 924, 1074, 1074, 1075, 1075, 1079, 1079, 1080, 1080, 1380, 1380, 1382, 1382, 1394, 1394, 1400, 1400, 1413, 1413, 1415, 1415, 1422, 1422, 1426, 1426, 1595, 1595, 1606, 1606, 1617, 1617, 1654, 1654, 1659, 1659, 1673, 1673, 1695, 1695, 1702, 1702, 3012, 3012, 3013, 3013, 3021, 3021, 3023, 3023, 3340, 3340, 3346, 3346, 3362, 3362, 3385, 3385, 3396, 3396, 3404, 3404, 3468, 3468, 3477, 3477], "q = (1/2, 1/2, 0)": [59, 59, 65, 65, 72, 72, 79, 79, 92, 92, 98, 98, 113, 113, 124, 124, 131, 131, 138, 138, 155, 155, 157, 157, 161, 161, 166, 166, 169, 169, 182, 182, 183, 183, 196, 196, 209, 209, 211, 211, 218, 218, 230, 230, 239, 239, 245, 245, 252, 252, 255, 255, 263, 263, 267, 267, 272, 272, 279, 279, 284, 284, 298, 298, 313, 313, 325, 325, 328, 328, 336, 336, 360, 360, 379, 379, 404, 404, 422, 422, 454, 454, 470, 470, 638, 638, 650, 650, 661, 661, 672, 672, 704, 704, 730, 730, 755, 755, 764, 764, 785, 785, 797, 797, 800, 800, 807, 807, 862, 862, 868, 868, 918, 918, 929, 929, 1074, 1074, 1074, 1074, 1079, 1079, 1080, 1080, 1380, 1380, 1381, 1381, 1395, 1395, 1399, 1399, 1412, 1412, 1415, 1415, 1423, 1423, 1426, 1426, 1596, 1596, 1607, 1607, 1618, 1618, 1649, 1649, 1659, 1659, 1665, 1665, 1690, 1690, 1694, 1694, 3013, 3013, 3013, 3013, 3021, 3021, 3022, 3022, 3340, 3340, 3351, 3351, 3367, 3367, 3373, 3373, 3399, 3399, 3408, 3408, 3461, 3461, 3479, 3479], "q = (1/2, 1/2, 1/2)": [60, 60, 66, 66, 76, 76, 81, 81, 81, 81, 96, 96, 109, 109, 113, 113, 134, 134, 135, 135, 146, 146, 155, 155, 160, 160, 170, 170, 175, 175, 182, 182, 184, 184, 203, 203, 209, 209, 210, 210, 225, 225, 225, 225, 231, 231, 251, 251, 252, 252, 262, 262, 262, 262, 268, 268, 272, 272, 275, 275, 281, 281, 295, 295, 313, 313, 326, 326, 327, 327, 356, 356, 361, 361, 380, 380, 380, 380, 427, 427, 453, 453, 472, 472, 638, 638, 648, 648, 666, 666, 669, 669, 705, 705, 726, 726, 751, 751, 764, 764, 789, 789, 799, 799, 801, 801, 804, 804, 864, 864, 867, 867, 919, 919, 930, 930, 1074, 1074, 1074, 1074, 1080, 1080, 1080, 1080, 1380, 1380, 1381, 1381, 1396, 1396, 1397, 1397, 1414, 1414, 1415, 1415, 1422, 1422, 1426, 1426, 1598, 1598, 1600, 1600, 1632, 1632, 1648, 1648, 1659, 1659, 1660, 1660, 1691, 1691, 1694, 1694, 3012, 3012, 3013, 3013, 3022, 3022, 3022, 3022, 3344, 3344, 3346, 3346, 3369, 3369, 3373, 3373, 3400, 3400, 3408, 3408, 3463, 3463, 3474, 3474], "q = (0, 1/2, 1/2)": [62, 62, 67, 67, 78, 78, 85, 85, 88, 88, 99, 99, 108, 108, 115, 115, 131, 131, 139, 139, 148, 148, 161, 161, 163, 163, 164, 164, 169, 169, 182, 182, 187, 187, 192, 192, 203, 203, 213, 213, 214, 214, 228, 228, 238, 238, 251, 251, 255, 255, 262, 262, 266, 266, 270, 270, 274, 274, 276, 276, 282, 282, 294, 294, 303, 303, 329, 329, 334, 334, 346, 346, 355, 355, 376, 376, 390, 390, 433, 433, 447, 447, 471, 471, 645, 645, 647, 647, 660, 660, 666, 666, 708, 708, 723, 723, 755, 755, 759, 759, 792, 792, 794, 794, 805, 805, 806, 806, 865, 865, 867, 867, 919, 919, 928, 928, 1074, 1074, 1074, 1074, 1080, 1080, 1080, 1080, 1380, 1380, 1381, 1381, 1396, 1396, 1397, 1397, 1414, 1414, 1414, 1414, 1424, 1424, 1425, 1425, 1598, 1598, 1604, 1604, 1630, 1630, 1643, 1643, 1659, 1659, 1661, 1661, 1691, 1691, 1693, 1693, 3013, 3013, 3013, 3013, 3021, 3021, 3022, 3022, 3344, 3344, 3347, 3347, 3368, 3368, 3372, 3372, 3398, 3398, 3415, 3415, 3463, 3463, 3464, 3464]}, "dispersion_cm-1": {"(ζ, 0, 0)": {"ζ = 0": [0, 0, 0, 64, 70, 84, 84, 86, 87, 92, 94, 106, 110, 112, 119, 124, 127, 131, "…", 3405, 3457, 3465, 3478, 3499], "ζ = 1/4*": [29, 32, 49, 63, 77, 77, 81, 83, 86, 89, 100, 105, 107, 111, 114, "…", 3405, 3458, 3465, 3482, 3497], "ζ = 1/2": [52, 54, 56, 59, 71, 78, 79, 84, 88, 99, 99, 100, 101, 104, 118, "…", 3405, 3460, 3466, 3490, 3490]}, "(0, ζ, 0)": {"ζ = 0": [0, 0, 0, 64, 69, 84, 84, 86, 87, 92, 95, 106, 110, 112, 119, 124, 127, 133, "…", 3403, 3425, 3457, 3457, 3467, 3478], "ζ = 1/4*": [33, 40, 45, 73, 73, 77, 78, 87, 91, 98, 100, 103, 109, 116, 121, "…", 3422, 3457, 3461, 3464, 3475], "ζ = 1/2": [57, 57, 65, 65, 73, 73, 87, 87, 96, 96, 102, 102, 114, 114, 121, 121, 137, 137, 142, 142, 150, 150, 156, 156, 158, 158, 167, 167, 171, 171, "…", 3372, 3372, 3398, 3398, 3416, 3416, 3460, 3460, 3468, 3468]}, "(0, 0, ζ)": {"ζ = 0": [0, 0, 0, 64, 69, 84, 84, 86, 87, 92, 94, 106, 110, 112, 119, 124, 127, 131, "…", 3420, 3457, 3461, 3465, 3478], "ζ = 1/4*": [26, 27, 44, 63, 67, 75, 81, 82, 87, 92, 100, 107, 108, 112, 116, "…", 3418, 3458, 3460, 3467, 3476], "ζ = 1/2": [48, 48, 56, 56, 66, 66, 80, 80, 89, 89, 101, 101, 111, 111, 119, 119, 131, 131, 139, 139, 148, 148, 160, 160, 166, 166, 167, 167, 173, 173, "…", 3380, 3380, 3396, 3396, 3414, 3414, 3459, 3459, 3472, 3472]}}, "density_of_states": {"bin_width_cm-1": 200, "percent_of_modes": [19, 24, 4, 11, 7, 4, 4, 6, 8, 0, 0, 0, 0, 0, 0, 4, 5, 3]}, "mean_frequency_cm-1": 999, "mean_frequency_by_element_cm-1": {"Mg": 324, "H": 1679, "C": 919, "O": 459}, "debye_temperature_of_the_mean_frequency_K": 1917, "widest_gap_cm-1": 1301, "branch_groups": [{"branches": 78, "range_cm-1": [0, 410], "kinetic_energy_percent": {"O": 68, "C": 12, "Mg": 11}}, {"branches": 4, "range_cm-1": [419, 456], "kinetic_energy_percent": {"Mg": 58, "O": 38}}, {"branches": 2, "range_cm-1": [468, 481], "kinetic_energy_percent": {"Mg": 46, "O": 46}}, {"branches": 8, "range_cm-1": [632, 675], "kinetic_energy_percent": {"H": 93}}, {"branches": 4, "range_cm-1": [692, 732], "kinetic_energy_percent": {"H": 89}}, {"branches": 12, "range_cm-1": [750, 819], "kinetic_energy_percent": {"H": 55, "O": 34}}, {"branches": 4, "range_cm-1": [855, 875], "kinetic_energy_percent": {"H": 53, "O": 37}}, {"branches": 4, "range_cm-1": [915, 934], "kinetic_energy_percent": {"H": 81, "O": 15}}, {"branches": 8, "range_cm-1": [1074, 1080], "kinetic_energy_percent": {"H": 57, "C": 37}}, {"branches": 4, "range_cm-1": [1379, 1385], "kinetic_energy_percent": {"O": 50, "C": 36, "H": 13}}, {"branches": 12, "range_cm-1": [1393, 1428], "kinetic_energy_percent": {"H": 55, "O": 29, "C": 16}}, {"branches": 12, "range_cm-1": [1591, 1680], "kinetic_energy_percent": {"C": 43, "H": 40, "O": 17}}, {"branches": 4, "range_cm-1": [1689, 1711], "kinetic_energy_percent": {"H": 83}}, {"branches": 4, "range_cm-1": [3012, 3013], "kinetic_energy_percent": {"H": 92}}, {"branches": 4, "range_cm-1": [3021, 3025], "kinetic_energy_percent": {"H": 92}}, {"branches": 12, "range_cm-1": [3337, 3425], "kinetic_energy_percent": {"H": 94}}, {"branches": 4, "range_cm-1": [3456, 3499], "kinetic_energy_percent": {"H": 94}}], "zero_point_energy_meV_per_atom": 185.9, "vibrational_free_energy_meV_per_atom": {"50 K": 186, "100 K": 185, "200 K": 178, "298 K": 167, "600 K": 108, "1000 K": -10}, "vibrational_entropy_J_per_K_mol_atoms": {"50 K": 1.0, "100 K": 3.6, "200 K": 8.9, "298 K": 13.3, "600 K": 23.5, "1000 K": 33.0}, "isochoric_heat_capacity_J_per_K_mol_atoms": {"50 K": 2.1, "100 K": 5.6, "200 K": 9.7, "298 K": 12.3, "600 K": 17.0, "1000 K": 20.1}, "isochoric_specific_heat_at_298_K_J_per_g_K": 1.22, "mean_on_site_force_constant_N_per_m": {"Mg": 181, "H": 245, "C": 942, "O": 477}, "rms_displacement_along_one_axis_at_298_K_Å": {"Mg": 0.111, "H": 0.203, "C": 0.134, "O": 0.143}, "rms_displacement_along_one_axis_at_0_K_Å": {"Mg": 0.056, "H": 0.143, "C": 0.067, "O": 0.072}, "rms_displacement_by_axis_at_298_K_Å": {"Mg": {"a": 0.108, "b": 0.115, "c": 0.109}, "H": {"a": 0.182, "b": 0.213, "c": 0.213}, "C": {"a": 0.129, "b": 0.134, "c": 0.14}, "O": {"a": 0.129, "b": 0.156, "c": 0.141}}}, "structure": {"cell": {"a": 8.512, "b": 6.947, "c": 9.375, "beta": 98.28}, "sites": [["Mg", "2a", 0, 0, 0], ["Mg", "2d", 0.5, 0, 0.5], ["H", "4e", 0.0376, 0.1544, 0.275], ["H", "4e", 0.165, 0.0385, 0.622], ["H", "4e", 0.2057, 0.1036, 0.2348], ["H", "4e", 0.2638, 0.6188, 0.4506], ["H", "4e", 0.2947, 0.1015, 0.9865], ["H", "4e", 0.3997, 0.7361, 0.7402], ["C", "4e", 0.1683, 0.6024, 0.0687], ["C", "4e", 0.4815, 0.209, 0.2178], ["O", "4e", 0.0584, 0.7193, 0.0813], ["O", "4e", 0.0935, 0.116, 0.1948], ["O", "4e", 0.2206, 0.0116, 0.9309], ["O", "4e", 0.2829, 0.6368, 0.0005], ["O", "4e", 0.413, 0.1032, 0.298], ["O", "4e", 0.4228, 0.2423, 0.5921]], "relaxed_in": "r²SCAN+rVV10", "starting_structure": "a calculated one from the Materials Project"}, "ground_state": {"method": "r²SCAN+rVV10", "program": "dft", "energy_above_hull_meV_per_atom": 77, "magnetic_order": "none"}, "notes_on_the_results": {"notes": ["The zone's boundary is listed only where a wave doubles the cell. The softest mode there has 67% of its kinetic energy on O, 15% on C and 14% on Mg."]}, "run_times": {"this_property": ["r²SCAN+rVV10 single point, 415 runs: from 14 s (60 atoms, 32 k-points) to 79 s (120 atoms, 16 k-points) on 16 vCPUs (Intel Xeon), summing to 4.0 h.", "r²SCAN DFPT permittivity and Born charges with their ground state (60 atoms, 24 k-points, further k-points of its own for the field's response): 40 s on 16 vCPUs (Intel Xeon).", "phonopy, phonon spectrum and thermal properties from given force constants (60 atoms): 22 s on 4 vCPUs (AMD EPYC).", "phonopy, phonon density of states from given force constants (60 atoms): 8 s on 4 vCPUs (AMD EPYC).", "phonopy, phonon dispersion from given force constants (60 atoms): 4 s on 4 vCPUs (AMD EPYC).", "Together these used 65 vCPU-hours."]}}